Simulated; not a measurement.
{"formula": "IrSn3S", "space_group": "C2/c", "property": "band gap", "method": {"name": "HSE06, without phonons or spin–orbit coupling, but for the values that name the coupling", "program": "dft", "known_error": "In our tests on nine compounds of Pd, Pt or Ir without moments, none an oxide, fluoride or chloride, HSE06 missed the measured gap by 0.3 eV on average, either way."}, "notes": ["In our tests on eight semiconductors of Ru or Ir, HSE06's gaps were 0.3 eV wider than measured on average, and r²SCAN's were the nearer in six.", "HSE06's band edges were sought on its k-mesh, at points where the ground state's bands lie at or near their edges, and where its own levels pointed to a narrower gap. So a place that symmetry doesn't fix is usually taken from those bands, and is only rough.", "The change that spin–orbit coupling makes to the gap is from HSE06 made self-consistent with it.", "Coordinates of k are in the reciprocal axes of the conventional cell.", "The remaining notes are on the crystal's structure and ground state.", "The ground state's two gaps alone don't show whether spin–orbit coupling has inverted the bands."], "structure": {"cell": {"a": 11.92, "b": 7.1, "c": 11.949, "beta": 109.49}, "sites": [["Ir", "4c", 0.25, 0.25, 0], ["Ir", "4e", 0, 0.241, 0.25], ["Sn", "8f", 0.0466, 0.1878, 0.0465], ["Sn", "8f", 0.1479, 0.4992, 0.8456], ["Sn", "8f", 0.1688, 0.0014, 0.8366], ["S", "8f", 0.1447, 0.2657, 0.6503]], "relaxed_in": "r²SCAN", "starting_structure": "a calculated one from the Alexandria database"}, "values": {"band_gap_eV": 0.44, "gap_type": "indirect", "valence_top_at": "zone-boundary point k = (1, 0, 0)", "conduction_bottom_at": "near k = (0.59, 0, −0.52)", "least_direct_gap_eV": 0.48, "least_direct_gap_at": "zone-boundary point k = (1, 0, 0)", "band_gap_with_spin_orbit_eV": 0.52, "least_direct_gap_with_spin_orbit_eV": 0.57}, "ground_state": {"method": "r²SCAN", "program": "dft", "energy_above_hull_meV_per_atom": 15, "band_gap_eV": 0.21, "band_gap_with_spin_orbit_eV": 0.29, "magnetic_order": "none"}, "notes_on_the_results": {"notes": ["At their nearest, the two edges' k-points lie 0.29 Å⁻¹ apart."]}, "run_times": {"this_property": ["HSE06 single point with band energies, 2 runs (20 atoms, 32 k-points): 46 s (bands at 4 k-points) and 55 s (bands at 5 k-points) on 32 vCPUs (Intel Xeon).", "HSE06 single point with band energies, 4 runs (20 atoms): from 30 s (15 k-points, bands at 5 k-points) to 79 s (24 k-points, bands at 5 k-points) on 16 vCPUs (Intel Xeon), summing to 3.4 min.", "HSE06 single point (20 atoms, 32 k-points): 28 s on 32 vCPUs (Intel Xeon).", "HSE06 single point, 2 runs (20 atoms): 26 s (15 k-points) and 36 s (24 k-points) on 16 vCPUs (Intel Xeon).", "HSE06+SOC single point with band energies, 2 runs (20 atoms, 24 k-points): 3.5 min (bands at 1 k-point) and 4.6 min (bands at 5 k-points) on 32 vCPUs (Intel Xeon).", "Together these used 6.7 vCPU-hours."]}}